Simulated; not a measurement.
{"formula": "La2Ag3Zn4Ga", "space_group": "P-4m2", "property": "plasma frequency and Fermi velocity", "method": {"name": "r²SCAN", "program": "The DFT code and BoltzTraP2 26.3.1", "known_error": "In our tests on 28 metals, its plasma frequencies missed the measured ones by 13% in the median and were mostly too high, most of all in the magnets Fe and FeSn, at 1.7 and 2.6 times the measured."}, "notes": ["BoltzTraP2 interpolated the bands from 252 irreducible k-points. The sums over the Fermi surface are at 300 K, without spin–orbit coupling. The plasma frequency is Drude's, unscreened. All electrons are taken to have one mean free path λ, which isn't calculated. Correlations that make electrons heavier are left out."], "structure": {"cell": {"a": 4.387, "c": 10.759}, "sites": [["La", "2g", 0, 0.5, 0.2444], ["Ag", "1a", 0, 0, 0], ["Ag", "2g", 0, 0.5, 0.6319], ["Zn", "1c", 0.5, 0.5, 0.5], ["Zn", "1d", 0, 0, 0.5], ["Zn", "2g", 0, 0.5, 0.8705], ["Ga", "1b", 0.5, 0.5, 0]], "relaxed_in": "r²SCAN", "starting_structure": "a calculated one from the Alexandria database"}, "values": {"plasma_frequency_eV": 3.88, "rms_fermi_velocity_1e5_m_per_s": 4.12, "resistivity_times_mean_free_path_1e-16_ohm_m2": 14.5, "lowest_plasma_frequency_eV": 2.33, "highest_plasma_frequency_eV": 4.46, "resistivity_times_mean_free_path_along_best_axis_1e-16_ohm_m2": 11.2, "resistivity_times_mean_free_path_along_worst_axis_1e-16_ohm_m2": 35.6}, "ground_state": {"method": "r²SCAN", "program": "dft", "energy_above_hull_meV_per_atom": 71, "magnetic_order": "none"}, "notes_on_the_results": {"notes": ["The plasma frequency is 4.46 eV in the ab plane and 2.33 along c, with a root mean square of 3.88. On their own k-mesh, these sums have 0.70 states per eV and atom at the Fermi level.", "The resistivity times λ is 11.2 × 10⁻¹⁶ Ω m² in the ab plane and 35.6 along c, with a harmonic mean of 14.5."]}, "run_times": {"this_property": ["r²SCAN single point with band energies (10 atoms, 256 k-points, bands at 50 k-points): 25 s on 4 vCPUs (AMD EPYC).", "r²SCAN single point with band energies, 4 runs (10 atoms, 256 k-points): from 13 s (bands at 105 k-points) to 38 s (bands at 320 k-points) on 16 vCPUs (AMD EPYC), summing to 1.7 min.", "BoltzTraP2, band interpolation and Boltzmann transport, 3 runs (10 atoms, 8 bands): from 5 s (105 irreducible k-points) to 6 s (252 irreducible k-points) on 4 vCPUs (AMD EPYC), summing to 17 s.", "Together these used 30 vCPU-minutes."]}}